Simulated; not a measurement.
{"formula": "Pm2O3", "space_group": "P-3m1", "property": "effective masses", "method": {"name": "r²SCAN without spin–orbit coupling or phonons, as the bare bands' conductivity masses, averaged over each edge's carriers at 300 K", "program": "Our DFT code and BoltzTraP2 26.3.1", "known_error": "We have no test with 4f electrons in the core, and in our tests against HSE06 with spin–orbit coupling, r²SCAN's mean masses were 8% off for the electrons of 12 semiconductors and 13% off for the holes of nine, which were mostly too light."}, "notes": ["A carrier's mass is the harmonic mean over directions.", "The distance to the next band is the least at one k-point, among the states within 0.1 eV of the edge.", "Real 4f levels, which are left out, can lie within the gap, and then take the place of a band edge.", "The remaining notes are on the crystal's structure and ground state.", "A real form can lie above another if it is made at high pressure or temperature. DFT can also misrank two forms, as r²SCAN puts rutile above anatase, and hcp Co above bcc.", "Pm is calculated as trivalent, with its 4f electrons held in the core, so their moment and levels are left out. Its PAW file is pslibrary's, regenerated with an added f projector that was set by agreement with VASP.", "The gap in r²SCAN is usually too narrow, but the 4f levels that are left out, above all Pr's and Tb's, can really lie inside a wide gap, and make the real one narrower still."], "caution": "The crystal's structure or ground state is in some doubt; see the notes after the results.", "values": {"electron_mass_mₑ": 0.81, "electron_masses_by_direction_mₑ": {"in the ab plane": 0.74, "along c": 0.98}, "electron_density_of_states_mass_mₑ": 1.2, "effective_density_of_conduction_states_at_300_K_per_cm3": 3.5e+19, "conduction_bottom_at": "K", "distance_to_the_next_conduction_band_eV": 1.52, "hole_mass_mₑ": 1.7, "hole_masses_by_direction_mₑ": {"in the ab plane": 2.4, "along c": 1.1}, "hole_density_of_states_mass_mₑ": 1.8, "effective_density_of_valence_states_at_300_K_per_cm3": 6.1e+19, "valence_top_at": "Γ", "distance_to_the_next_valence_band_eV": 0.24}, "structure": {"cell": {"a": 3.812, "c": 5.983}, "sites": [["Pm", "2d", "1/3", "2/3", 0.2481], ["O", "1a", 0, 0, 0], ["O", "2d", "1/3", "2/3", 0.6455]], "relaxed_in": "r²SCAN", "starting_structure": "a calculated one from the Materials Project"}, "ground_state": {"method": "r²SCAN", "program": "our DFT code", "energy_above_hull_meV_per_atom": 11, "magnetic_order_without_4f_moments": "none"}, "notes_on_the_results": {"notes": ["The remaining notes are on the crystal's structure and ground state.", "The crystal lies 11 meV per atom above another structure of this formula, one from the Materials Project in space group Ia-3."]}, "run_times": {"this_property": ["Our DFT code, r²SCAN single point with band energies, 5 runs (5 atoms, 144 k-points): from 7 s (bands at 94 k-points) to 10 s (bands at 288 k-points) on 4 vCPUs (AMD EPYC), summing to 40 s.", "BoltzTraP2, band interpolation and Boltzmann transport (5 atoms, 4 bands, 469 irreducible k-points): 10 s on 4 vCPUs (Intel Xeon).", "Together these used 3.3 vCPU-minutes."]}}